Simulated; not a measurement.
{"material": "amorphous Sc₀.₇La₀.₃O₁.₅ on 4H-SiC", "family": "amorphous insulators on GaN and silicon carbide", "design": {"channel": "4H-SiC", "host": "Sc", "guest": "La", "share": 0.3, "nitrogen": 0}, "what": "one periodic stack of amorphous Sc₀.₇La₀.₃O₁.₅ and 4H-SiC(0001), with two interfaces", "formula": "La12Sc28C120H24O72Si120", "method": "Quenched from the melt with the learned potential PET-MAD, and partly relaxed in r²SCAN with the channel's inner planes held. The barriers use this stack's line-up, HSE06 edges for the channel, and dielectric-dependent PBE0 edges for the vibrating glass. The channel is two mirrored halves, whose backs are capped with hydrogen and face each other across a gap.", "check_against_measurements": {"summary": "Barriers for holes were compared with 18 photoemission values from three groups, mostly of simple oxides on GaN. A change of insulator within one group's values was 0.63 eV off, against 1.03 eV for predicting no change, but among the metal oxides alone it was hardly better than predicting no change. Barriers for electrons failed the same check (1.6 eV off, no better than no change), and oxynitrides, the interface's own dipole and the other properties are unchecked.", "properties": {"barrier for holes": {"bar": "missed, with an error in a change of 0.63 eV, where 0.5 was allowed and predicting no change gives 1.03", "least_change_taken_as_resolved": "0.65 eV"}}, "failed": {"barrier for electrons": "an error in a change of 1.63 eV, against a bar of 0.50 and 1.60 for predicting no change"}}, "known_limit": "Against 12 measured cases on GaN and SiC, ten of this method's conduction edges were within about 0.8 eV, as often high as low. MgO's was about 3 eV too low, and that of an oxide of Al and Ti 1.5 eV too high. So a change in the barrier for electrons between insulators was no better than predicting none.", "caveats": ["By our own rule, a cell is partly crystallised if its cations' strongest Bragg peak is over half a perfect crystal's. Glassy ones have 0.15 to 0.4 of it, and some lie between.", "The hybrid's gaps of these glasses can miss those of real films by about 2 eV either way. Silica's is 9.9 eV against a measured 8.9 (Afanas'ev and Stesmans, 2000), and MgO's barriers on GaN are 2.3 eV for holes and 0.1 for electrons, against a measured 1.2 and 2.8 (Supardan and colleagues, 2019)."], "quench_ps": 14.1, "partly_crystallised": false, "strongest_bragg_peak_of_the_cations": 0.249, "barriers_ev": {"electrons": 0.645, "holes": 1.957}, "r2scan_gap_at_one_k_point_ev": 2.855, "largest_force_left_ev_angstrom": 0.095, "structure_from_learned_potential": {"lattice_angstrom": [[9.228, 5.328, 0.0], [-9.228, 5.328, 0.0], [0.0, 0.0, 45.483]], "sites_fractional": [["Si", 0.003, 0.5031, 0.603], ["Si", 0.1682, 0.8352, 0.6031], ["Si", 0.9994, 0.0016, 0.6024], ["Si", 0.1691, 0.3349, 0.6022], ["Si", 0.3358, 0.6677, 0.6026], ["Si", 0.3343, 0.1651, 0.6032], ["Si", 0.5011, 0.4995, 0.6026], ["Si", 0.6676, 0.8334, 0.6027], ["Si", 0.5046, 0.0025, 0.6025], ["Si", 0.669, 0.3348, 0.6023], ["Si", 0.8362, 0.6694, 0.6026], ["Si", 0.8346, 0.1696, 0.6025], ["C", 0.1689, 0.6685, 0.5892], ["C", 0.335, 0.0001, 0.589], ["C", 0.1677, 0.1673, 0.5892], ["C", 0.3353, 0.5006, 0.5888], ["C", 0.5018, 0.8336, 0.5889], ["C", 0.5008, 0.3332, 0.5891], ["C", 0.668, 0.6665, 0.5891], ["C", 0.8329, 0.0013, 0.5889], ["C", 0.6696, 0.1696, 0.5884], ["C", 0.8362, 0.5027, 0.5891], ["C", 0.0014, 0.8354, 0.5891], ["C", 0.0027, 0.336, 0.589], ["Si", 0.1671, 0.6671, 0.5474], ["Si", 0.3335, 0.9999, 0.5474], ["Si", 0.1668, 0.1667, 0.5473], ["Si", 0.3337, 0.5001, 0.5471], ["Si", 0.5002, 0.8333, 0.5473], ["Si", 0.5, 0.3332, 0.5473], ["Si", 0.6668, 0.6665, 0.5473], ["Si", 0.8329, 0.0001, 0.5472], ["Si", 0.667, 0.1671, 0.5471], ["Si", 0.8339, 0.5006, 0.5473], ["Si", 0.0002, 0.8337, 0.5473], ["Si", 0.0005, 0.3339, 0.5473], ["C", 0.1667, 0.5, 0.5334], ["C", 0.3333, 0.8333, 0.5334], ["C", 0.1667, 1.0, 0.5334], ["C", 0.3333, 0.3333, 0.5334], ["C", 0.5, 0.6667, 0.5334], ["C", 0.5, 0.1667, 0.5334], ["C", 0.6667, 0.5, 0.5334], ["C", 0.8333, 0.8333, 0.5334], ["C", 0.6667, 1.0, 0.5334], ["C", 0.8333, 0.3333, 0.5334], ["C", 0.0, 0.6667, 0.5334], ["C", 0.0, 0.1667, 0.5334], ["Si", 0.1667, 0.5, 0.4918], ["Si", 0.3333, 0.8333, 0.4918], ["Si", 0.1667, 1.0, 0.4918], ["Si", 0.3333, 0.3333, 0.4918], ["Si", 0.5, 0.6667, 0.4918], ["Si", 0.5, 0.1667, 0.4918], ["Si", 0.6667, 0.5, 0.4918], ["Si", 0.8333, 0.8333, 0.4918], ["Si", 0.6667, 1.0, 0.4918], ["Si", 0.8333, 0.3333, 0.4918], ["Si", 0.0, 0.6667, 0.4918], ["Si", 0.0, 0.1667, 0.4918], ["C", 0.1667, 0.6667, 0.4779], ["C", 0.3333, 0.0, 0.4779], ["C", 0.1667, 0.1667, 0.4779], ["C", 0.3333, 0.5, 0.4779], ["C", 0.5, 0.8333, 0.4779], ["C", 0.5, 0.3333, 0.4779], ["C", 0.6667, 0.6667, 0.4779], ["C", 0.8333, 0.0, 0.4779], ["C", 0.6667, 0.1667, 0.4779], ["C", 0.8333, 0.5, 0.4779], ["C", 0.0, 0.8333, 0.4779], ["C", 0.0, 0.3333, 0.4779], ["Si", 0.1667, 0.6667, 0.4364], ["Si", 0.3333, 0.0, 0.4364], ["Si", 0.1667, 0.1667, 0.4364], ["Si", 0.3333, 0.5, 0.4364], ["Si", 0.5, 0.8333, 0.4364], ["Si", 0.5, 0.3333, 0.4364], ["Si", 0.6667, 0.6667, 0.4364], ["Si", 0.8333, 0.0, 0.4364], ["Si", 0.6667, 0.1667, 0.4364], ["Si", 0.8333, 0.5, 0.4364], ["Si", 0.0, 0.8333, 0.4364], ["Si", 0.0, 0.3333, 0.4364], ["C", 1.0, 0.5, 0.4227], ["C", 0.1667, 0.8333, 0.4227], ["C", 0.0, 0.0, 0.4227], ["C", 0.1667, 0.3333, 0.4227], ["C", 0.3333, 0.6667, 0.4227], ["C", 0.3333, 0.1667, 0.4227], ["C", 0.5, 0.5, 0.4227], ["C", 0.6667, 0.8333, 0.4227], ["C", 0.5, 1.0, 0.4227], ["C", 0.6667, 0.3333, 0.4227], ["C", 0.8333, 0.6667, 0.4227], ["C", 0.8333, 0.1667, 0.4227], ["Si", 1.0, 0.5, 0.3811], ["Si", 0.1667, 0.8333, 0.3811], ["Si", 0.0, 0.0, 0.3811], ["Si", 0.1667, 0.3333, 0.3811], ["Si", 0.3333, 0.6667, 0.3811], ["Si", 0.3333, 0.1667, 0.3811], ["Si", 0.5, 0.5, 0.3811], ["Si", 0.6667, 0.8333, 0.3811], ["Si", 0.5, 1.0, 0.3811], ["Si", 0.6667, 0.3333, 0.3811], ["Si", 0.8333, 0.6667, 0.3811], ["Si", 0.8333, 0.1667, 0.3811], ["C", 0.1667, 0.6667, 0.3672], ["C", 0.3333, 0.0, 0.3672], ["C", 0.1667, 0.1667, 0.3672], ["C", 0.3333, 0.5, 0.3672], ["C", 0.5, 0.8333, 0.3672], ["C", 0.5, 0.3333, 0.3672], ["C", 0.6667, 0.6667, 0.3672], ["C", 0.8333, 0.0, 0.3672], ["C", 0.6667, 0.1667, 0.3672], ["C", 0.8333, 0.5, 0.3672], ["C", 0.0, 0.8333, 0.3672], ["C", 0.0, 0.3333, 0.3672], ["H", 0.1667, 0.6667, 0.3437], ["H", 0.3333, 0.0, 0.3437], ["H", 0.1667, 0.1667, 0.3437], ["H", 0.3333, 0.5, 0.3437], ["H", 0.5, 0.8333, 0.3437], ["H", 0.5, 0.3333, 0.3437], ["H", 0.6667, 0.6667, 0.3437], ["H", 0.8333, 0.0, 0.3437], ["H", 0.6667, 0.1667, 0.3437], ["H", 0.8333, 0.5, 0.3437], ["H", 0.0, 0.8333, 0.3437], ["H", 0.0, 0.3333, 0.3437], ["Si", 0.9997, 0.5013, 0.0006], ["Si", 0.1674, 0.8346, 0.0002], ["Si", 0.9995, 0.0046, 0.9997], ["Si", 0.1659, 0.3349, 0.0003], ["Si", 0.3324, 0.6685, 0.0001], ["Si", 0.3331, 0.1688, 0.0004], ["Si", 0.4984, 0.4992, 0.9996], ["Si", 0.6684, 0.8378, 0.9996], ["Si", 0.4995, 0.0016, 0.0005], ["Si", 0.6641, 0.3338, 0.0005], ["Si", 0.8353, 0.6707, 0.9976], ["Si", 0.8335, 0.1678, 0.0002], ["C", 0.1664, 0.668, 0.0142], ["C", 0.3336, 0.002, 0.0139], ["C", 0.1667, 0.1691, 0.0137], ["C", 0.3327, 0.5015, 0.0135], ["C", 0.4998, 0.8349, 0.0135], ["C", 0.4989, 0.3345, 0.0143], ["C", 0.667, 0.6682, 0.0123], ["C", 0.8336, 0.002, 0.0142], ["C", 0.6666, 0.1677, 0.0138], ["C", 0.8324, 0.5024, 0.013], ["C", 0.0001, 0.8365, 0.0128], ["C", 0.9998, 0.3344, 0.0139], ["Si", 0.1667, 0.6668, 0.0555], ["Si", 0.3334, 0.0004, 0.0554], ["Si", 0.1666, 0.167, 0.0554], ["Si", 0.3332, 0.5002, 0.0553], ["Si", 0.5, 0.8335, 0.0553], ["Si", 0.4999, 0.3337, 0.0556], ["Si", 0.667, 0.6669, 0.0546], ["Si", 0.8334, 0.0002, 0.0554], ["Si", 0.6666, 0.1668, 0.0554], ["Si", 0.833, 0.5008, 0.055], ["Si", 0.9996, 0.8337, 0.0549], ["Si", 1.0, 0.3334, 0.0555], ["C", 0.1667, 0.5, 0.0691], ["C", 0.3333, 0.8333, 0.0691], ["C", 0.1667, 1.0, 0.0691], ["C", 0.3333, 0.3333, 0.0691], ["C", 0.5, 0.6667, 0.0691], ["C", 0.5, 0.1667, 0.0691], ["C", 0.6667, 0.5, 0.0691], ["C", 0.8333, 0.8333, 0.0691], ["C", 0.6667, 1.0, 0.0691], ["C", 0.8333, 0.3333, 0.0691], ["C", 0.0, 0.6667, 0.0691], ["C", 0.0, 0.1667, 0.0691], ["Si", 0.1667, 0.5, 0.1107], ["Si", 0.3333, 0.8333, 0.1107], ["Si", 0.1667, 1.0, 0.1107], ["Si", 0.3333, 0.3333, 0.1107], ["Si", 0.5, 0.6667, 0.1107], ["Si", 0.5, 0.1667, 0.1107], ["Si", 0.6667, 0.5, 0.1107], ["Si", 0.8333, 0.8333, 0.1107], ["Si", 0.6667, 1.0, 0.1107], ["Si", 0.8333, 0.3333, 0.1107], ["Si", 0.0, 0.6667, 0.1107], ["Si", 0.0, 0.1667, 0.1107], ["C", 0.1667, 0.6667, 0.1246], ["C", 0.3333, 0.0, 0.1246], ["C", 0.1667, 0.1667, 0.1246], ["C", 0.3333, 0.5, 0.1246], ["C", 0.5, 0.8333, 0.1246], ["C", 0.5, 0.3333, 0.1246], ["C", 0.6667, 0.6667, 0.1246], ["C", 0.8333, 0.0, 0.1246], ["C", 0.6667, 0.1667, 0.1246], ["C", 0.8333, 0.5, 0.1246], ["C", 0.0, 0.8333, 0.1246], ["C", 0.0, 0.3333, 0.1246], ["Si", 0.1667, 0.6667, 0.1661], ["Si", 0.3333, 0.0, 0.1661], ["Si", 0.1667, 0.1667, 0.1661], ["Si", 0.3333, 0.5, 0.1661], ["Si", 0.5, 0.8333, 0.1661], ["Si", 0.5, 0.3333, 0.1661], ["Si", 0.6667, 0.6667, 0.1661], ["Si", 0.8333, 0.0, 0.1661], ["Si", 0.6667, 0.1667, 0.1661], ["Si", 0.8333, 0.5, 0.1661], ["Si", 0.0, 0.8333, 0.1661], ["Si", 0.0, 0.3333, 0.1661], ["C", 1.0, 0.5, 0.1798], ["C", 0.1667, 0.8333, 0.1798], ["C", 0.0, 0.0, 0.1798], ["C", 0.1667, 0.3333, 0.1798], ["C", 0.3333, 0.6667, 0.1798], ["C", 0.3333, 0.1667, 0.1798], ["C", 0.5, 0.5, 0.1798], ["C", 0.6667, 0.8333, 0.1798], ["C", 0.5, 1.0, 0.1798], ["C", 0.6667, 0.3333, 0.1798], ["C", 0.8333, 0.6667, 0.1798], ["C", 0.8333, 0.1667, 0.1798], ["Si", 1.0, 0.5, 0.2214], ["Si", 0.1667, 0.8333, 0.2214], ["Si", 0.0, 0.0, 0.2214], ["Si", 0.1667, 0.3333, 0.2214], ["Si", 0.3333, 0.6667, 0.2214], ["Si", 0.3333, 0.1667, 0.2214], ["Si", 0.5, 0.5, 0.2214], ["Si", 0.6667, 0.8333, 0.2214], ["Si", 0.5, 1.0, 0.2214], ["Si", 0.6667, 0.3333, 0.2214], ["Si", 0.8333, 0.6667, 0.2214], ["Si", 0.8333, 0.1667, 0.2214], ["C", 0.1667, 0.6667, 0.2353], ["C", 0.3333, 0.0, 0.2353], ["C", 0.1667, 0.1667, 0.2353], ["C", 0.3333, 0.5, 0.2353], ["C", 0.5, 0.8333, 0.2353], ["C", 0.5, 0.3333, 0.2353], ["C", 0.6667, 0.6667, 0.2353], ["C", 0.8333, 0.0, 0.2353], ["C", 0.6667, 0.1667, 0.2353], ["C", 0.8333, 0.5, 0.2353], ["C", 0.0, 0.8333, 0.2353], ["C", 0.0, 0.3333, 0.2353], ["H", 0.1667, 0.6667, 0.2588], ["H", 0.3333, 0.0, 0.2588], ["H", 0.1667, 0.1667, 0.2588], ["H", 0.3333, 0.5, 0.2588], ["H", 0.5, 0.8333, 0.2588], ["H", 0.5, 0.3333, 0.2588], ["H", 0.6667, 0.6667, 0.2588], ["H", 0.8333, 0.0, 0.2588], ["H", 0.6667, 0.1667, 0.2588], ["H", 0.8333, 0.5, 0.2588], ["H", 0.0, 0.8333, 0.2588], ["H", 0.0, 0.3333, 0.2588], ["O", 0.844, 0.1824, 0.6385], ["O", 0.911, 0.9743, 0.8071], ["O", 0.6954, 0.4703, 0.7375], ["O", 0.0077, 0.5088, 0.6395], ["O", 0.6526, 0.326, 0.9646], ["O", 0.6627, 0.1786, 0.9142], ["Sc", 0.6645, 0.4946, 0.6665], ["Sc", 0.6706, 0.0134, 0.9353], ["O", 0.2486, 0.7907, 0.7951], ["O", 0.9959, 0.354, 0.8499], ["O", 0.8552, 0.0165, 0.6918], ["O", 0.8442, 0.6771, 0.9613], ["La", 0.0574, 0.8966, 0.929], ["O", 0.5332, 0.5349, 0.7813], ["O", 0.003, 0.4987, 0.9648], ["O", 0.8737, 0.3918, 0.7906], ["O", 0.7961, 0.4176, 0.8805], ["Sc", 0.3345, 0.8343, 0.935], ["O", 0.7121, 0.2027, 0.8409], ["Sc", 0.6732, 0.9636, 0.7206], ["Sc", 0.5029, 0.687, 0.6679], ["O", 0.7104, 0.6073, 0.8996], ["O", 0.5002, 0.4969, 0.6394], ["La", 0.3014, 0.0935, 0.8678], ["Sc", 0.7015, 0.1592, 0.7966], ["Sc", 0.3986, 0.8217, 0.8255], ["O", 0.8304, 0.0576, 0.906], ["Sc", 0.0909, 0.1322, 0.7899], ["O", 0.6689, 0.8215, 0.6389], ["O", 0.0098, 0.3491, 0.9113], ["La", 0.6881, 0.8233, 0.7827], ["O", 0.4857, 0.488, 0.9637], ["O", 0.9979, 0.3405, 0.6872], ["O", 0.183, 0.685, 0.6894], ["O", 0.1589, 0.1761, 0.9087], ["O", 0.3213, 0.4916, 0.9139], ["O", 0.6948, 0.192, 0.7051], ["O", 0.7618, 0.0964, 0.758], ["O", 0.0722, 0.8743, 0.8761], ["Sc", 0.3295, 0.324, 0.9357], ["Sc", 0.1353, 0.7335, 0.872], ["La", 0.3633, 0.9733, 0.6731], ["O", 0.8051, 0.8679, 0.7376], ["O", 0.8356, 0.1628, 0.9642], ["Sc", 0.3358, 0.7487, 0.7262], ["O", 0.0676, 0.2138, 0.7482], ["La", 0.0121, 0.8203, 0.8108], ["O", 0.672, 0.8518, 0.9639], ["O", 0.6726, 0.6686, 0.6891], ["O", 0.3321, 0.1629, 0.6391], ["O", 0.5183, 0.7966, 0.747], ["Sc", 0.8112, 0.221, 0.881], ["Sc", 0.4162, 0.4686, 0.8173], ["O", 0.3365, 0.1754, 0.9642], ["Sc", 0.5641, 0.27, 0.7263], ["Sc", 0.8482, 0.4252, 0.8368], ["O", 0.5871, 0.2335, 0.7752], ["La", 0.9236, 0.3216, 0.7375], ["O", 0.3387, 0.5041, 0.6894], ["O", 0.3613, 0.9496, 0.7261], ["O", 0.4808, 0.3112, 0.9089], ["O", 0.1725, 0.3366, 0.6392], ["O", 0.0021, 0.0201, 0.9636], ["Sc", 0.0132, 0.6817, 0.6691], ["O", 0.84, 0.675, 0.6396], ["La", 0.8224, 0.4785, 0.9304], ["O", 0.9742, 0.8176, 0.6968], ["Sc", 0.8055, 0.309, 0.6681], ["O", 0.4977, 0.0031, 0.9637], ["Sc", 0.0008, 0.1711, 0.6653], ["O", 0.0986, 0.9815, 0.7619], ["O", 0.839, 0.5036, 0.6865], ["O", 0.3551, 0.6128, 0.8311], ["Sc", 0.0251, 0.0287, 0.7246], ["O", 0.3239, 0.8885, 0.8574], ["La", 0.572, 0.6721, 0.927], ["O", 0.505, 0.8436, 0.9153], ["O", 0.1894, 0.5429, 0.7477], ["O", 0.1622, 0.8319, 0.6392], ["O", 0.2242, 0.3549, 0.7988], ["O", 0.4967, 0.8402, 0.6916], ["Sc", 0.3308, 0.3107, 0.667], ["O", 0.6788, 0.3446, 0.6384], ["Sc", 0.9903, 0.1731, 0.9342], ["Sc", 0.6907, 0.4711, 0.7824], ["O", 0.9866, 0.0026, 0.6385], ["O", 0.2128, 0.0686, 0.817], ["O", 0.1639, 0.3355, 0.9633], ["O", 0.151, 0.6697, 0.9132], ["O", 0.3748, 0.2344, 0.7439], ["Sc", 0.161, 0.5091, 0.9375], ["O", 0.4042, 0.3649, 0.8551], ["O", 0.1603, 0.174, 0.6915], ["O", 0.6921, 0.4866, 0.8288], ["O", 0.3267, 0.6693, 0.9638], ["O", 0.5022, 0.3256, 0.6883], ["Sc", 0.8371, 0.846, 0.6667], ["O", 0.1757, 0.8361, 0.9645], ["O", 0.3162, 0.997, 0.9157], ["O", 0.5763, 0.9475, 0.8058], ["O", 0.3377, 0.6584, 0.6387], ["La", 0.3382, 0.0317, 0.7723], ["Sc", 0.4942, 0.1682, 0.9359], ["Sc", 0.1737, 0.5138, 0.6677], ["O", 0.5152, 0.0082, 0.6377], ["La", 0.1863, 0.3727, 0.8722], ["O", 0.0311, 0.6284, 0.8359], ["Sc", 0.6174, 0.4455, 0.8728], ["La", 0.1354, 0.5305, 0.7981], ["O", 0.844, 0.6828, 0.7743], ["Sc", 0.8125, 0.6864, 0.7276], ["La", 0.3275, 0.4135, 0.7409]]}, "structure_after_r2scan": {"lattice_angstrom": [[9.228, 5.328, 0.0], [-9.228, 5.328, 0.0], [0.0, 0.0, 45.483]], "sites_fractional": [["Si", 0.0015, 0.5004, 0.6027], ["Si", 0.1671, 0.8329, 0.603], ["Si", 0.9985, 0.9992, 0.6023], ["Si", 0.1675, 0.3323, 0.6021], ["Si", 0.3344, 0.6654, 0.6024], ["Si", 0.3331, 0.1626, 0.6031], ["Si", 0.4997, 0.4973, 0.6024], ["Si", 0.6665, 0.8312, 0.6026], ["Si", 0.5035, 0.0003, 0.6025], ["Si", 0.6677, 0.3324, 0.6021], ["Si", 0.8347, 0.6666, 0.6024], ["Si", 0.8333, 0.1669, 0.6024], ["C", 0.1677, 0.6664, 0.5891], ["C", 0.3341, 0.998, 0.589], ["C", 0.1667, 0.1652, 0.5891], ["C", 0.334, 0.4985, 0.5887], ["C", 0.5008, 0.8318, 0.5889], ["C", 0.4998, 0.3313, 0.589], ["C", 0.6669, 0.6645, 0.5889], ["C", 0.832, 0.9992, 0.5889], ["C", 0.6683, 0.1673, 0.5884], ["C", 0.835, 0.5004, 0.5889], ["C", 0.0005, 0.8334, 0.589], ["C", 0.0014, 0.3337, 0.589], ["Si", 0.1669, 0.6667, 0.5474], ["Si", 0.3333, 0.9995, 0.5475], ["Si", 0.1666, 0.1663, 0.5474], ["Si", 0.3334, 0.4996, 0.5472], ["Si", 0.5001, 0.833, 0.5474], ["Si", 0.4998, 0.3328, 0.5474], ["Si", 0.6666, 0.6661, 0.5473], ["Si", 0.8327, 0.9998, 0.5473], ["Si", 0.6669, 0.1668, 0.5471], ["Si", 0.8338, 0.5002, 0.5473], ["Si", 0.0001, 0.8333, 0.5473], ["Si", 0.0003, 0.3335, 0.5473], ["C", 0.1667, 0.5, 0.5334], ["C", 0.3333, 0.8333, 0.5334], ["C", 0.1667, 1.0, 0.5334], ["C", 0.3333, 0.3333, 0.5334], ["C", 0.5, 0.6667, 0.5334], ["C", 0.5, 0.1667, 0.5334], ["C", 0.6667, 0.5, 0.5334], ["C", 0.8333, 0.8333, 0.5334], ["C", 0.6667, 1.0, 0.5334], ["C", 0.8333, 0.3333, 0.5334], ["C", 0.0, 0.6667, 0.5334], ["C", 0.0, 0.1667, 0.5334], ["Si", 0.1667, 0.5, 0.4918], ["Si", 0.3333, 0.8333, 0.4918], ["Si", 0.1667, 1.0, 0.4918], ["Si", 0.3333, 0.3333, 0.4918], ["Si", 0.5, 0.6667, 0.4918], ["Si", 0.5, 0.1667, 0.4918], ["Si", 0.6667, 0.5, 0.4918], ["Si", 0.8333, 0.8333, 0.4918], ["Si", 0.6667, 1.0, 0.4918], ["Si", 0.8333, 0.3333, 0.4918], ["Si", 0.0, 0.6667, 0.4918], ["Si", 0.0, 0.1667, 0.4918], ["C", 0.1667, 0.6667, 0.4779], ["C", 0.3333, 0.0, 0.4779], ["C", 0.1667, 0.1667, 0.4779], ["C", 0.3333, 0.5, 0.4779], ["C", 0.5, 0.8333, 0.4779], ["C", 0.5, 0.3333, 0.4779], ["C", 0.6667, 0.6667, 0.4779], ["C", 0.8333, 0.0, 0.4779], ["C", 0.6667, 0.1667, 0.4779], ["C", 0.8333, 0.5, 0.4779], ["C", 0.0, 0.8333, 0.4779], ["C", 0.0, 0.3333, 0.4779], ["Si", 0.1667, 0.6667, 0.4364], ["Si", 0.3333, 0.0, 0.4364], ["Si", 0.1667, 0.1667, 0.4364], ["Si", 0.3333, 0.5, 0.4364], ["Si", 0.5, 0.8333, 0.4364], ["Si", 0.5, 0.3333, 0.4364], ["Si", 0.6667, 0.6667, 0.4364], ["Si", 0.8333, 0.0, 0.4364], ["Si", 0.6667, 0.1667, 0.4364], ["Si", 0.8333, 0.5, 0.4364], ["Si", 0.0, 0.8333, 0.4364], ["Si", 0.0, 0.3333, 0.4364], ["C", 1.0, 0.5, 0.4227], ["C", 0.1667, 0.8333, 0.4227], ["C", 0.0, 0.0, 0.4227], ["C", 0.1667, 0.3333, 0.4227], ["C", 0.3333, 0.6667, 0.4227], ["C", 0.3333, 0.1667, 0.4227], ["C", 0.5, 0.5, 0.4227], ["C", 0.6667, 0.8333, 0.4227], ["C", 0.5, 1.0, 0.4227], ["C", 0.6667, 0.3333, 0.4227], ["C", 0.8333, 0.6667, 0.4227], ["C", 0.8333, 0.1667, 0.4227], ["Si", 1.0, 0.5, 0.3811], ["Si", 0.1667, 0.8333, 0.3811], ["Si", 0.0, 0.0, 0.3811], ["Si", 0.1667, 0.3333, 0.3811], ["Si", 0.3333, 0.6667, 0.3811], ["Si", 0.3333, 0.1667, 0.3811], ["Si", 0.5, 0.5, 0.3811], ["Si", 0.6667, 0.8333, 0.3811], ["Si", 0.5, 1.0, 0.3811], ["Si", 0.6667, 0.3333, 0.3811], ["Si", 0.8333, 0.6667, 0.3811], ["Si", 0.8333, 0.1667, 0.3811], ["C", 0.1667, 0.6667, 0.3672], ["C", 0.3333, 0.0, 0.3672], ["C", 0.1667, 0.1667, 0.3672], ["C", 0.3333, 0.5, 0.3672], ["C", 0.5, 0.8333, 0.3672], ["C", 0.5, 0.3333, 0.3672], ["C", 0.6667, 0.6667, 0.3672], ["C", 0.8333, 0.0, 0.3672], ["C", 0.6667, 0.1667, 0.3672], ["C", 0.8333, 0.5, 0.3672], ["C", 0.0, 0.8333, 0.3672], ["C", 0.0, 0.3333, 0.3672], ["H", 0.1667, 0.6667, 0.3437], ["H", 0.3333, 0.0, 0.3437], ["H", 0.1667, 0.1667, 0.3437], ["H", 0.3333, 0.5, 0.3437], ["H", 0.5, 0.8333, 0.3437], ["H", 0.5, 0.3333, 0.3437], ["H", 0.6667, 0.6667, 0.3437], ["H", 0.8333, 0.0, 0.3437], ["H", 0.6667, 0.1667, 0.3437], ["H", 0.8333, 0.5, 0.3437], ["H", 0.0, 0.8333, 0.3437], ["H", 0.0, 0.3333, 0.3437], ["Si", 0.9986, 0.4995, 0.0007], ["Si", 0.1668, 0.8337, 0.0003], ["Si", 0.9985, 0.003, 0.9998], ["Si", 0.165, 0.3337, 0.0004], ["Si", 0.3312, 0.667, 0.0001], ["Si", 0.3324, 0.1677, 0.0005], ["Si", 0.4974, 0.4982, 0.9997], ["Si", 0.6672, 0.8361, 0.9997], ["Si", 0.4984, 0.0002, 0.0006], ["Si", 0.6632, 0.3322, 0.0006], ["Si", 0.8344, 0.6689, 0.9974], ["Si", 0.8325, 0.1663, 0.0003], ["C", 0.1653, 0.6667, 0.0141], ["C", 0.3329, 0.0011, 0.0139], ["C", 0.166, 0.1679, 0.0137], ["C", 0.3319, 0.5004, 0.0135], ["C", 0.4988, 0.8335, 0.0135], ["C", 0.4983, 0.3336, 0.0143], ["C", 0.6663, 0.667, 0.0122], ["C", 0.8326, 0.0005, 0.0142], ["C", 0.6658, 0.1664, 0.0138], ["C", 0.8317, 0.5011, 0.013], ["C", 0.9993, 0.835, 0.0127], ["C", 0.999, 0.333, 0.014], ["Si", 0.1664, 0.6666, 0.0554], ["Si", 0.3333, 0.0003, 0.0554], ["Si", 0.1665, 0.1669, 0.0553], ["Si", 0.333, 0.5, 0.0552], ["Si", 0.4997, 0.8332, 0.0552], ["Si", 0.4996, 0.3334, 0.0555], ["Si", 0.6669, 0.6666, 0.0545], ["Si", 0.8332, 0.9999, 0.0554], ["Si", 0.6665, 0.1664, 0.0553], ["Si", 0.8329, 0.5006, 0.0549], ["Si", 0.9994, 0.8333, 0.0548], ["Si", 0.9998, 0.333, 0.0554], ["C", 0.1667, 0.5, 0.0691], ["C", 0.3333, 0.8333, 0.0691], ["C", 0.1667, 1.0, 0.0691], ["C", 0.3333, 0.3333, 0.0691], ["C", 0.5, 0.6667, 0.0691], ["C", 0.5, 0.1667, 0.0691], ["C", 0.6667, 0.5, 0.0691], ["C", 0.8333, 0.8333, 0.0691], ["C", 0.6667, 1.0, 0.0691], ["C", 0.8333, 0.3333, 0.0691], ["C", 0.0, 0.6667, 0.0691], ["C", 0.0, 0.1667, 0.0691], ["Si", 0.1667, 0.5, 0.1107], ["Si", 0.3333, 0.8333, 0.1107], ["Si", 0.1667, 1.0, 0.1107], ["Si", 0.3333, 0.3333, 0.1107], ["Si", 0.5, 0.6667, 0.1107], ["Si", 0.5, 0.1667, 0.1107], ["Si", 0.6667, 0.5, 0.1107], ["Si", 0.8333, 0.8333, 0.1107], ["Si", 0.6667, 1.0, 0.1107], ["Si", 0.8333, 0.3333, 0.1107], ["Si", 0.0, 0.6667, 0.1107], ["Si", 0.0, 0.1667, 0.1107], ["C", 0.1667, 0.6667, 0.1246], ["C", 0.3333, 0.0, 0.1246], ["C", 0.1667, 0.1667, 0.1246], ["C", 0.3333, 0.5, 0.1246], ["C", 0.5, 0.8333, 0.1246], ["C", 0.5, 0.3333, 0.1246], ["C", 0.6667, 0.6667, 0.1246], ["C", 0.8333, 0.0, 0.1246], ["C", 0.6667, 0.1667, 0.1246], ["C", 0.8333, 0.5, 0.1246], ["C", 0.0, 0.8333, 0.1246], ["C", 0.0, 0.3333, 0.1246], ["Si", 0.1667, 0.6667, 0.1661], ["Si", 0.3333, 0.0, 0.1661], ["Si", 0.1667, 0.1667, 0.1661], ["Si", 0.3333, 0.5, 0.1661], ["Si", 0.5, 0.8333, 0.1661], ["Si", 0.5, 0.3333, 0.1661], ["Si", 0.6667, 0.6667, 0.1661], ["Si", 0.8333, 0.0, 0.1661], ["Si", 0.6667, 0.1667, 0.1661], ["Si", 0.8333, 0.5, 0.1661], ["Si", 0.0, 0.8333, 0.1661], ["Si", 0.0, 0.3333, 0.1661], ["C", 1.0, 0.5, 0.1798], ["C", 0.1667, 0.8333, 0.1798], ["C", 0.0, 0.0, 0.1798], ["C", 0.1667, 0.3333, 0.1798], ["C", 0.3333, 0.6667, 0.1798], ["C", 0.3333, 0.1667, 0.1798], ["C", 0.5, 0.5, 0.1798], ["C", 0.6667, 0.8333, 0.1798], ["C", 0.5, 1.0, 0.1798], ["C", 0.6667, 0.3333, 0.1798], ["C", 0.8333, 0.6667, 0.1798], ["C", 0.8333, 0.1667, 0.1798], ["Si", 1.0, 0.5, 0.2214], ["Si", 0.1667, 0.8333, 0.2214], ["Si", 0.0, 0.0, 0.2214], ["Si", 0.1667, 0.3333, 0.2214], ["Si", 0.3333, 0.6667, 0.2214], ["Si", 0.3333, 0.1667, 0.2214], ["Si", 0.5, 0.5, 0.2214], ["Si", 0.6667, 0.8333, 0.2214], ["Si", 0.5, 1.0, 0.2214], ["Si", 0.6667, 0.3333, 0.2214], ["Si", 0.8333, 0.6667, 0.2214], ["Si", 0.8333, 0.1667, 0.2214], ["C", 0.1667, 0.6667, 0.2353], ["C", 0.3333, 0.0, 0.2353], ["C", 0.1667, 0.1667, 0.2353], ["C", 0.3333, 0.5, 0.2353], ["C", 0.5, 0.8333, 0.2353], ["C", 0.5, 0.3333, 0.2353], ["C", 0.6667, 0.6667, 0.2353], ["C", 0.8333, 0.0, 0.2353], ["C", 0.6667, 0.1667, 0.2353], ["C", 0.8333, 0.5, 0.2353], ["C", 0.0, 0.8333, 0.2353], ["C", 0.0, 0.3333, 0.2353], ["H", 0.1667, 0.6667, 0.2588], ["H", 0.3333, 0.0, 0.2588], ["H", 0.1667, 0.1667, 0.2588], ["H", 0.3333, 0.5, 0.2588], ["H", 0.5, 0.8333, 0.2588], ["H", 0.5, 0.3333, 0.2588], ["H", 0.6667, 0.6667, 0.2588], ["H", 0.8333, 0.0, 0.2588], ["H", 0.6667, 0.1667, 0.2588], ["H", 0.8333, 0.5, 0.2588], ["H", 0.0, 0.8333, 0.2588], ["H", 0.0, 0.3333, 0.2588], ["O", 0.8421, 0.1774, 0.6385], ["O", 0.9055, 0.9583, 0.8063], ["O", 0.6897, 0.4567, 0.7371], ["O", 0.0046, 0.5037, 0.6394], ["O", 0.6517, 0.3232, 0.9648], ["O", 0.6621, 0.1765, 0.9145], ["Sc", 0.6601, 0.4879, 0.6663], ["Sc", 0.6685, 0.0096, 0.9358], ["O", 0.2462, 0.7722, 0.7946], ["O", 0.9932, 0.3451, 0.8496], ["O", 0.8536, 0.0069, 0.6921], ["O", 0.8428, 0.6733, 0.961], ["La", 0.0593, 0.896, 0.9291], ["O", 0.5263, 0.5172, 0.7806], ["O", 0.0004, 0.4942, 0.9647], ["O", 0.8675, 0.3728, 0.7904], ["O", 0.7921, 0.4106, 0.8801], ["Sc", 0.332, 0.8305, 0.9352], ["O", 0.7081, 0.1898, 0.8411], ["Sc", 0.6674, 0.939, 0.7211], ["Sc", 0.5005, 0.6789, 0.6671], ["O", 0.7087, 0.6065, 0.8983], ["O", 0.4977, 0.4929, 0.6392], ["La", 0.2994, 0.0788, 0.867], ["Sc", 0.6964, 0.1426, 0.7964], ["Sc", 0.3923, 0.802, 0.8255], ["O", 0.8285, 0.0529, 0.9066], ["Sc", 0.0856, 0.1143, 0.7889], ["O", 0.6669, 0.8176, 0.6387], ["O", 0.0061, 0.3451, 0.9113], ["La", 0.68, 0.8026, 0.7826], ["O", 0.4842, 0.4869, 0.9637], ["O", 0.9938, 0.3337, 0.687], ["O", 0.1797, 0.6781, 0.689], ["O", 0.1568, 0.1716, 0.9096], ["O", 0.3197, 0.4892, 0.9137], ["O", 0.6899, 0.1892, 0.7042], ["O", 0.7484, 0.0755, 0.7572], ["O", 0.0706, 0.8665, 0.8759], ["Sc", 0.3291, 0.3222, 0.936], ["Sc", 0.1249, 0.7187, 0.8722], ["La", 0.3606, 0.9598, 0.6731], ["O", 0.7991, 0.8517, 0.7375], ["O", 0.8334, 0.1606, 0.9643], ["Sc", 0.3278, 0.73, 0.726], ["O", 0.0577, 0.1949, 0.7479], ["La", 0.008, 0.8048, 0.81], ["O", 0.6698, 0.8482, 0.9638], ["O", 0.6704, 0.663, 0.6886], ["O", 0.3301, 0.1584, 0.6389], ["O", 0.5096, 0.7691, 0.7463], ["Sc", 0.8089, 0.2137, 0.8814], ["Sc", 0.4095, 0.4462, 0.8167], ["O", 0.3349, 0.1732, 0.9642], ["Sc", 0.5575, 0.2578, 0.7259], ["Sc", 0.8405, 0.4114, 0.8365], ["O", 0.5809, 0.2171, 0.775], ["La", 0.9136, 0.3028, 0.7369], ["O", 0.3345, 0.4977, 0.6889], ["O", 0.3568, 0.9315, 0.7263], ["O", 0.4843, 0.3128, 0.9098], ["O", 0.1689, 0.3313, 0.6391], ["O", 0.0001, 0.0169, 0.9636], ["Sc", 0.0099, 0.675, 0.6684], ["O", 0.8372, 0.6693, 0.6393], ["La", 0.8194, 0.472, 0.9305], ["O", 0.9718, 0.8109, 0.6963], ["Sc", 0.8019, 0.303, 0.6678], ["O", 0.4958, 0.0004, 0.9638], ["Sc", 0.9967, 0.1636, 0.6654], ["O", 0.0943, 0.964, 0.7611], ["O", 0.8355, 0.5004, 0.6864], ["O", 0.3541, 0.5949, 0.8302], ["Sc", 0.0222, 0.0141, 0.7238], ["O", 0.3154, 0.8681, 0.8572], ["La", 0.5705, 0.6691, 0.9271], ["O", 0.5029, 0.8403, 0.9154], ["O", 0.1769, 0.5233, 0.7471], ["O", 0.1607, 0.8279, 0.6391], ["O", 0.2182, 0.3371, 0.7979], ["O", 0.4927, 0.8284, 0.6917], ["Sc", 0.3268, 0.3039, 0.6665], ["O", 0.6765, 0.3409, 0.6382], ["Sc", 0.9884, 0.17, 0.9349], ["Sc", 0.6833, 0.4553, 0.7819], ["O", 0.9851, 0.9982, 0.6384], ["O", 0.2098, 0.0524, 0.8158], ["O", 0.1625, 0.3338, 0.9633], ["O", 0.1436, 0.6663, 0.914], ["O", 0.3661, 0.2169, 0.744], ["Sc", 0.1583, 0.5054, 0.9376], ["O", 0.3972, 0.3449, 0.8547], ["O", 0.1583, 0.1686, 0.6916], ["O", 0.6817, 0.4699, 0.8283], ["O", 0.324, 0.666, 0.9637], ["O", 0.497, 0.3219, 0.6888], ["Sc", 0.8351, 0.8392, 0.6659], ["O", 0.1764, 0.8364, 0.9646], ["O", 0.3171, 0.9947, 0.9154], ["O", 0.5705, 0.9307, 0.806], ["O", 0.3349, 0.6547, 0.6385], ["La", 0.3343, 0.0146, 0.7719], ["Sc", 0.4931, 0.1654, 0.9363], ["Sc", 0.1704, 0.5072, 0.6672], ["O", 0.5141, 0.005, 0.6378], ["La", 0.1841, 0.3623, 0.8726], ["O", 0.0239, 0.6144, 0.8354], ["Sc", 0.6137, 0.4386, 0.8731], ["La", 0.1286, 0.5111, 0.798], ["O", 0.8375, 0.6662, 0.774], ["Sc", 0.8091, 0.6718, 0.7267], ["La", 0.3171, 0.3956, 0.74]]}, "definitions": "The barrier for holes is the channel's valence edge less the insulator's, and that for electrons is the insulator's conduction edge less the channel's. By our own rule, the glass's valence edge passes over one filled level for every 20 anions, which in oxides usually puts it 0.2 to 0.7 eV under the highest, and with nitrogen can put it further. Its conduction edge passes over up to as many empty levels that are spread over fewer than ten atoms.", "run_times": ["r²SCAN and HSE06 on the channel's crystal (8 atoms): 8 s on 16 vCPUs (Intel Xeon).", "melt, quench and vibrations of the glass with PET-MAD, 6 runs (100 atoms): 1,862 to 2,457 s each on 4 vCPUs (AMD EPYC).", "r²SCAN relaxation of the glass in the DFT code, 6 runs (100 atoms): 125 to 607 s each on 16 vCPUs (AMD EPYC, Intel Xeon).", "levels of the glass in the DFT code, once with HSE06 and twice with dielectric-dependent PBE0, 6 runs (100 atoms): 281 to 528 s each on 16 vCPUs (AMD EPYC).", "melt and quench of the insulator on the channel with PET-MAD, 10 runs (280 atoms): 699 to 2,310 s each on 16 vCPUs (AMD EPYC, Intel Xeon).", "r²SCAN relaxation of the stack in the DFT code, 10 runs (376 atoms): 178 to 380 s each on 16 vCPUs (AMD EPYC, Intel Xeon)."]}